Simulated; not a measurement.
{"material": "amorphous TaYO₄ on monolayer WSe₂", "family": "amorphous insulators on monolayer channels", "design": {"channel": "WSe2", "host": "Y", "guest": "Ta", "share": 0.5, "nitrogen": 0}, "what": "one periodic stack of amorphous TaYO₄ and monolayer WSe₂, with two interfaces", "formula": "Ta19W12Y19H8O80Se24", "method": "A stack is periodic, with one perfect trigonal prismatic sheet of 12 formula units between the two faces of a film of the insulator. The film was melted and quenched alone by the learned potential PET-MAD, with every mass set to 25 u, and four hydrogens on each face, which extra anions balance (two H₂O in an oxide). Restraints kept it within 21 Å, the anions apart, and each hydrogen on an anion near its face. That potential, with D3's dispersion, laid the sheet on the film and set the stack's height. Then r²SCAN+rVV10 relaxed its atoms for up to about eight steps at Γ, and r²SCAN at one other k-point lined up the sheet and the film's middle by the potentials at their atoms. The insulator's edges are medians over 6 cells of the glass alone, which PET-MAD quenched and r²SCAN relaxed. They are from PBE0 with 1/ε∞ of exact exchange, in one snapshot of PET-MAD's zero-point and 300 K vibrations. The sheet is cut from the 2H crystal, as r²SCAN+rVV10 relaxes that. Its edges are the free sheet's in HSE06, each moved as spin–orbit coupling moves r²SCAN's. The code is our DFT code, but for the crystal, the spin–orbit shifts and the glass's ε∞, which are VASP's.", "check_against_measurements": {"summary": "This method failed its check, against 20 barriers for holes by photoemission on MoS₂ and WS₂ of one or more layers. A change of insulator was 1.31 eV off (root mean square), where 0.5 was allowed and predicting no change gives 1.28. The values were 1.0 eV off, and the worst, one each of TiO₂ and ZnO, 2.5 eV. Three changes of channel on silica were 0.95 eV off, against 0.57. Six conduction edges by internal photoemission were from 0.4 eV too low to 1.4 eV too high. These figures are from before hydrogen was tethered to the anions in the melt. The channel's gap, which the barrier for electrons subtracts, is unchecked, as are the density, the permittivity and the bonds.", "properties": {}}, "caveats": ["The barriers rest on the dipoles of the film's faces, which the potential and the assumed amount of hydrogen set, and the standard errors leave that out. The potential feels no long-range field, and nothing keeps a film unpolarised. So a stack's barriers are for the film's middle, between faces whose own can differ by 2 eV. An insulator that is grown on a sheet may meet it quite differently, and its screening of the sheet's gap isn't included.", "A stack has a gap if r²SCAN gives it over 0.3 eV at its one k-point. The others are averaged in, and the mean is unsound if they are the majority.", "By our own rule, a cell is partly crystallised if its cations' strongest Bragg peak is over half a perfect crystal's. Glassy ones have 0.15 to 0.4 of it, and some lie between.", "The hybrid's gaps of these glasses can miss those of real films by about 2 eV either way. Silica's is 9.9 eV against a measured 8.9 (Afanas'ev and Stesmans, 2000).", "The quick quench leaves defects in some films, such as molecules of water, or silicon with under four anions."], "this_stack": {"electron_barrier_ev": 1.651, "hole_barrier_ev": 2.521, "r2scan_gap_at_one_k_point_ev": 2.282}, "mean_of_all_stacks": {"electron_barrier_ev": 1.547, "hole_barrier_ev": 2.622, "percent_with_a_gap": 100.0}, "partly_crystallised": false, "strongest_bragg_peak_of_the_cations": 0.261, "closest_pair_across_without_hydrogen": {"atoms": "Se–O", "angstrom": 2.93}, "hydrogens_on_no_anion": 0, "oxygens_with_two_or_more_hydrogens": 1, "quench_ps": 13.8, "structure_from_learned_potential": {"lattice_angstrom": [[11.424, 0.0, 0.0], [-5.712, 9.894, 0.0], [0.0, 0.0, 26.544]], "sites_fractional": [["W", 0.1505, 0.6541, 0.0525], ["Se", 0.8176, 0.3198, 0.9893], ["Se", 0.8154, 0.3192, 0.1132], ["W", 0.3167, 0.987, 0.0526], ["Se", 0.9844, 0.6545, 0.9896], ["Se", 0.9828, 0.6525, 0.1147], ["W", 0.1509, 0.1536, 0.0533], ["Se", 0.8171, 0.8197, 0.9906], ["Se", 0.8171, 0.82, 0.1154], ["W", 0.3173, 0.4866, 0.0531], ["Se", 0.9848, 0.154, 0.9907], ["Se", 0.9831, 0.1537, 0.1156], ["W", 0.4829, 0.8192, 0.0526], ["Se", 0.1513, 0.4873, 0.9903], ["Se", 0.1496, 0.4871, 0.1153], ["W", 0.4831, 0.3198, 0.0525], ["Se", 0.1503, 0.9876, 0.9901], ["Se", 0.1507, 0.9865, 0.1159], ["W", 0.6499, 0.6529, 0.0528], ["Se", 0.3165, 0.3201, 0.9903], ["Se", 0.3176, 0.32, 0.1159], ["W", 0.8175, 0.9867, 0.0527], ["Se", 0.4836, 0.6527, 0.9903], ["Se", 0.4839, 0.6536, 0.1156], ["W", 0.6491, 0.1526, 0.0517], ["Se", 0.3173, 0.8205, 0.9899], ["Se", 0.3167, 0.8202, 0.1152], ["W", 0.8171, 0.4872, 0.0518], ["Se", 0.4828, 0.1532, 0.9895], ["Se", 0.4843, 0.1537, 0.1148], ["W", 0.9846, 0.8207, 0.0528], ["Se", 0.6497, 0.4868, 0.9898], ["Se", 0.651, 0.4862, 0.1151], ["W", 0.9843, 0.3204, 0.0525], ["Se", 0.6506, 0.9857, 0.99], ["Se", 0.6496, 0.9866, 0.1144], ["O", 0.1181, 0.3876, 0.4934], ["O", 0.4462, 0.0515, 0.2383], ["Y", 0.9067, 0.886, 0.5171], ["O", 0.7624, 0.63, 0.525], ["O", 0.1924, 0.3446, 0.6176], ["Ta", 0.0134, 0.5479, 0.2617], ["O", 0.3391, 0.1032, 0.6119], ["Y", 0.7116, 0.9719, 0.5931], ["Ta", 0.6511, 0.9239, 0.4606], ["O", 0.7768, 0.7158, 0.8214], ["O", 0.785, 0.8626, 0.4388], ["Y", 0.1379, 0.1228, 0.3367], ["O", 0.5311, 0.9856, 0.6053], ["O", 0.0113, 0.0243, 0.77], ["Y", 0.0045, 0.5044, 0.4001], ["O", 0.2434, 0.2108, 0.5313], ["Y", 0.8875, 0.276, 0.506], ["O", 0.6599, 0.447, 0.7392], ["O", 0.152, 0.1153, 0.6807], ["O", 0.9266, 0.0755, 0.3323], ["O", 0.8911, 0.2242, 0.7896], ["O", 0.2207, 0.9575, 0.7529], ["O", 0.404, 0.1236, 0.5102], ["Y", 0.3665, 0.7718, 0.5935], ["O", 0.2571, 0.6357, 0.5331], ["O", 0.5758, 0.2527, 0.3986], ["O", 0.7763, 0.0603, 0.4094], ["Y", 0.5448, 0.1646, 0.572], ["Ta", 0.6523, 0.7731, 0.8223], ["O", 0.4696, 0.7676, 0.4567], ["O", 0.7272, 0.7816, 0.3142], ["O", 0.7397, 0.3385, 0.5493], ["O", 0.8308, 0.5495, 0.6261], ["O", 0.446, 0.6046, 0.2599], ["O", 0.2371, 0.7393, 0.6565], ["Ta", 0.2226, 0.0221, 0.55], ["O", 0.5342, 0.0713, 0.7118], ["O", 0.9129, 0.4881, 0.8058], ["O", 0.6709, 0.1502, 0.3209], ["O", 0.6882, 0.911, 0.7785], ["O", 0.1049, 0.9195, 0.4924], ["O", 0.6526, 0.8397, 0.888], ["Ta", 0.8152, 0.9228, 0.3684], ["O", 0.6266, 0.8967, 0.2475], ["O", 0.2002, 0.1583, 0.421], ["Ta", 0.5582, 0.7693, 0.3025], ["O", 0.0923, 0.7251, 0.2423], ["O", 0.5469, 0.4958, 0.5965], ["O", 0.4314, 0.4662, 0.6943], ["O", 0.8775, 0.4391, 0.2157], ["O", 0.2571, 0.0163, 0.3518], ["O", 0.7879, 0.8032, 0.5956], ["Ta", 0.1908, 0.1027, 0.7482], ["O", 0.8369, 0.3101, 0.4247], ["Ta", 0.9575, 0.4021, 0.7578], ["O", 0.9793, 0.563, 0.7112], ["O", 0.394, 0.206, 0.7196], ["O", 0.0435, 0.4916, 0.6155], ["Y", 0.3787, 0.806, 0.3885], ["O", 0.8911, 0.1991, 0.5843], ["Ta", 0.842, 0.5324, 0.5525], ["Y", 0.3347, 0.4655, 0.7628], ["O", 0.5345, 0.0133, 0.4225], ["Y", 0.8498, 0.6226, 0.7685], ["O", 0.1429, 0.4653, 0.7715], ["O", 0.2149, 0.6252, 0.4329], ["O", 0.4656, 0.5871, 0.5155], ["O", 0.7657, 0.2911, 0.7251], ["O", 0.2623, 0.8878, 0.4334], ["Y", 0.9353, 0.9126, 0.6603], ["Y", 0.7452, 0.0832, 0.7283], ["O", 0.951, 0.5104, 0.5007], ["O", 0.7334, 0.1624, 0.2194], ["O", 0.139, 0.0167, 0.2645], ["O", 0.1267, 0.3853, 0.8675], ["O", 0.4843, 0.6265, 0.8077], ["O", 0.2691, 0.8828, 0.557], ["O", 0.9967, 0.6868, 0.4268], ["Y", 0.3456, 0.298, 0.6406], ["O", 0.932, 0.5083, 0.323], ["O", 0.3116, 0.4167, 0.4456], ["O", 0.1197, 0.4208, 0.3597], ["O", 0.6863, 0.0673, 0.5073], ["Ta", 0.2514, 0.4752, 0.3132], ["Ta", 0.5869, 0.0395, 0.2641], ["O", 0.978, 0.1168, 0.4902], ["Y", 0.3791, 0.1172, 0.4298], ["Ta", 0.5857, 0.2621, 0.7118], ["O", 0.6077, 0.858, 0.368], ["O", 0.6858, 0.8477, 0.521], ["O", 0.5823, 0.3052, 0.6453], ["Ta", 0.1094, 0.8421, 0.3905], ["O", 0.1638, 0.7541, 0.3445], ["O", 0.0569, 0.9828, 0.582], ["O", 0.9806, 0.8999, 0.3724], ["Ta", 0.0364, 0.6531, 0.6474], ["Y", 0.3089, 0.9593, 0.6805], ["O", 0.0201, 0.6867, 0.5709], ["O", 0.393, 0.6364, 0.3447], ["O", 0.804, 0.0054, 0.6662], ["Y", 0.2535, 0.9118, 0.2785], ["Y", 0.0195, 0.1671, 0.8264], ["O", 0.2354, 0.2566, 0.7928], ["Ta", 0.309, 0.5633, 0.4777], ["Ta", 0.0262, 0.3252, 0.6282], ["Ta", 0.6807, 0.1728, 0.3921], ["O", 0.2699, 0.3271, 0.3067], ["Y", 0.6542, 0.5565, 0.6704], ["Ta", 0.6079, 0.6575, 0.5616], ["O", 0.9798, 0.2912, 0.695], ["O", 0.4449, 0.8788, 0.305], ["O", 0.815, 0.727, 0.7064], ["Ta", 0.163, 0.2423, 0.477], ["Y", 0.138, 0.7257, 0.4992], ["O", 0.1528, 0.5029, 0.2596], ["O", 0.9161, 0.024, 0.8849], ["O", 0.5367, 0.7383, 0.6056], ["O", 0.0751, 0.8275, 0.6638], ["H", 0.7948, 0.1382, 0.204], ["H", 0.4615, 0.5982, 0.2245], ["H", 0.817, 0.3406, 0.2179], ["H", 0.0794, 0.9985, 0.2363], ["H", 0.1324, 0.4471, 0.8405], ["H", 0.7444, 0.9183, 0.894], ["H", 0.1253, 0.424, 0.8998], ["H", 0.9424, 0.9638, 0.8997]]}, "structure_after_r2scan": {"lattice_angstrom": [[11.424, 0.0, 0.0], [-5.712, 9.894, 0.0], [0.0, 0.0, 26.544]], "sites_fractional": [["W", 0.1167, 0.6545, 0.0509], ["Se", 0.7836, 0.3202, 0.9871], ["Se", 0.7801, 0.3187, 0.1119], ["W", 0.284, 0.9874, 0.0508], ["Se", 0.9508, 0.6547, 0.9876], ["Se", 0.9496, 0.6528, 0.1139], ["W", 0.1165, 0.1539, 0.0513], ["Se", 0.7848, 0.8201, 0.9885], ["Se", 0.7834, 0.8202, 0.1139], ["W", 0.2843, 0.487, 0.051], ["Se", 0.9505, 0.1545, 0.9882], ["Se", 0.9493, 0.1538, 0.1141], ["W", 0.4498, 0.8193, 0.0504], ["Se", 0.117, 0.4872, 0.9885], ["Se", 0.117, 0.4874, 0.1136], ["W", 0.4502, 0.32, 0.0505], ["Se", 0.1166, 0.9876, 0.9883], ["Se", 0.1175, 0.987, 0.1141], ["W", 0.6167, 0.6535, 0.0507], ["Se", 0.2828, 0.3197, 0.988], ["Se", 0.2844, 0.3205, 0.1139], ["W", 0.7835, 0.987, 0.0507], ["Se", 0.4501, 0.6527, 0.9875], ["Se", 0.4505, 0.6536, 0.1139], ["W", 0.6154, 0.1524, 0.0497], ["Se", 0.2834, 0.8205, 0.9877], ["Se", 0.284, 0.8206, 0.1137], ["W", 0.7838, 0.4876, 0.0501], ["Se", 0.449, 0.1533, 0.9872], ["Se", 0.4509, 0.1539, 0.1135], ["W", 0.9507, 0.8201, 0.0512], ["Se", 0.6166, 0.4873, 0.9874], ["Se", 0.6172, 0.4867, 0.1134], ["W", 0.9495, 0.3201, 0.0509], ["Se", 0.6167, 0.9858, 0.9873], ["Se", 0.6153, 0.9863, 0.113], ["O", 0.1335, 0.3874, 0.499], ["O", 0.4536, 0.0507, 0.2399], ["Y", 0.9168, 0.8859, 0.517], ["O", 0.7722, 0.6301, 0.5253], ["O", 0.1973, 0.3454, 0.6197], ["Ta", 0.0348, 0.5468, 0.2565], ["O", 0.3464, 0.0976, 0.6129], ["Y", 0.7225, 0.9729, 0.592], ["Ta", 0.6612, 0.9245, 0.4603], ["O", 0.7852, 0.7198, 0.8212], ["O", 0.7964, 0.8658, 0.4399], ["Y", 0.1568, 0.1293, 0.3413], ["O", 0.541, 0.9834, 0.6046], ["O", 0.0132, 0.0268, 0.7681], ["Y", 0.0208, 0.5124, 0.3945], ["O", 0.2561, 0.2123, 0.5364], ["Y", 0.9003, 0.2825, 0.5061], ["O", 0.6619, 0.4457, 0.74], ["O", 0.1584, 0.113, 0.6799], ["O", 0.9463, 0.0825, 0.3344], ["O", 0.8966, 0.2242, 0.7906], ["O", 0.2232, 0.9573, 0.7548], ["O", 0.4127, 0.1211, 0.512], ["Y", 0.3767, 0.7701, 0.5956], ["O", 0.2684, 0.6346, 0.5347], ["O", 0.5975, 0.2609, 0.4007], ["O", 0.7906, 0.0641, 0.4097], ["Y", 0.5533, 0.164, 0.5743], ["Ta", 0.6581, 0.7742, 0.8211], ["O", 0.4781, 0.7699, 0.4581], ["O", 0.7427, 0.7918, 0.3156], ["O", 0.7456, 0.3373, 0.55], ["O", 0.8362, 0.5492, 0.6273], ["O", 0.463, 0.6063, 0.2627], ["O", 0.2437, 0.7385, 0.6576], ["Ta", 0.2322, 0.0178, 0.5505], ["O", 0.5392, 0.07, 0.7114], ["O", 0.9175, 0.4882, 0.8065], ["O", 0.6851, 0.154, 0.3207], ["O", 0.6967, 0.9134, 0.7778], ["O", 0.1137, 0.9153, 0.4919], ["O", 0.6481, 0.8344, 0.887], ["Ta", 0.8311, 0.9292, 0.3696], ["O", 0.636, 0.8991, 0.249], ["O", 0.2199, 0.159, 0.4258], ["Ta", 0.5703, 0.7743, 0.3046], ["O", 0.1179, 0.7269, 0.2418], ["O", 0.5561, 0.494, 0.5955], ["O", 0.4331, 0.461, 0.693], ["O", 0.902, 0.4407, 0.209], ["O", 0.274, 0.0192, 0.3562], ["O", 0.7984, 0.8059, 0.5946], ["Ta", 0.1937, 0.1019, 0.748], ["O", 0.8583, 0.3165, 0.4228], ["Ta", 0.962, 0.4017, 0.7587], ["O", 0.9839, 0.559, 0.7115], ["O", 0.3977, 0.2029, 0.72], ["O", 0.0459, 0.4884, 0.6163], ["Y", 0.3879, 0.8075, 0.3902], ["O", 0.8973, 0.1991, 0.5838], ["Ta", 0.8475, 0.5308, 0.5546], ["Y", 0.3402, 0.463, 0.7619], ["O", 0.5486, 0.0186, 0.4216], ["Y", 0.8535, 0.6217, 0.7692], ["O", 0.1478, 0.4624, 0.7713], ["O", 0.2236, 0.6231, 0.4341], ["O", 0.4793, 0.5863, 0.5136], ["O", 0.7684, 0.2905, 0.7275], ["O", 0.2781, 0.8886, 0.4375], ["Y", 0.9405, 0.9104, 0.6605], ["Y", 0.7545, 0.085, 0.7279], ["O", 0.9603, 0.509, 0.5044], ["O", 0.741, 0.1618, 0.2173], ["O", 0.1484, 0.016, 0.2702], ["O", 0.1327, 0.3822, 0.8678], ["O", 0.4933, 0.6271, 0.8044], ["O", 0.2761, 0.878, 0.5584], ["O", 0.009, 0.6865, 0.4283], ["Y", 0.3477, 0.2927, 0.6389], ["O", 0.951, 0.5068, 0.3171], ["O", 0.3152, 0.415, 0.4451], ["O", 0.1375, 0.4254, 0.3584], ["O", 0.7003, 0.0703, 0.5058], ["Ta", 0.2715, 0.4778, 0.3126], ["Ta", 0.5983, 0.0433, 0.2638], ["O", 0.9926, 0.1165, 0.4911], ["Y", 0.401, 0.1205, 0.4312], ["Ta", 0.5891, 0.2606, 0.7126], ["O", 0.6201, 0.8607, 0.3708], ["O", 0.6927, 0.8462, 0.5207], ["O", 0.5882, 0.3051, 0.6461], ["Ta", 0.1239, 0.8496, 0.3967], ["O", 0.1736, 0.758, 0.3489], ["O", 0.0667, 0.9804, 0.5816], ["O", 0.9959, 0.9077, 0.3775], ["Ta", 0.0438, 0.653, 0.6482], ["Y", 0.3141, 0.9586, 0.6828], ["O", 0.0276, 0.6853, 0.5732], ["O", 0.4052, 0.6404, 0.3465], ["O", 0.8127, 0.0061, 0.6653], ["Y", 0.2644, 0.9123, 0.2816], ["Y", 0.0233, 0.1646, 0.8273], ["O", 0.2397, 0.2545, 0.7929], ["Ta", 0.3197, 0.5633, 0.4788], ["Ta", 0.0295, 0.3228, 0.6291], ["Ta", 0.6984, 0.1778, 0.3916], ["O", 0.2901, 0.3293, 0.3089], ["Y", 0.6554, 0.5527, 0.6711], ["Ta", 0.6185, 0.6572, 0.5613], ["O", 0.9786, 0.2872, 0.6955], ["O", 0.4592, 0.8826, 0.3074], ["O", 0.8181, 0.7244, 0.7063], ["Ta", 0.1773, 0.243, 0.481], ["Y", 0.1461, 0.7195, 0.5012], ["O", 0.1733, 0.5009, 0.2579], ["O", 0.9215, 0.0105, 0.8825], ["O", 0.5463, 0.7346, 0.6061], ["O", 0.0809, 0.8259, 0.6658], ["H", 0.8044, 0.1384, 0.2031], ["H", 0.4775, 0.6002, 0.2272], ["H", 0.8345, 0.3446, 0.2132], ["H", 0.09, 0.0029, 0.2421], ["H", 0.1405, 0.444, 0.8404], ["H", 0.7382, 0.9116, 0.8953], ["H", 0.1201, 0.4174, 0.8992], ["H", 0.9339, 0.9334, 0.8867]]}, "definitions": "The barrier for holes is the channel's valence edge less the insulator's, and that for electrons is the insulator's conduction edge less the channel's. By our own rule, the glass's valence edge passes over one filled level for every 20 anions, which in oxides usually puts it 0.2 to 0.7 eV under the highest, and with nitrogen can put it further. Its conduction edge passes over up to as many empty levels that are spread over fewer than ten atoms.", "run_times": ["r²SCAN and HSE06 on the channel in our DFT code, 2 runs (3 to 12 atoms): 24 to 45 s each on 16 vCPUs (AMD EPYC, Intel Xeon).", "melt, quench and vibrations of the glass with PET-MAD, 6 runs (96 atoms): 1,339 to 1,531 s each on 4 vCPUs (AMD EPYC).", "r²SCAN relaxation of the glass in our DFT code, 6 runs (96 atoms): 94 to 526 s each on 16 vCPUs (AMD EPYC, Intel Xeon).", "levels of the glass in our DFT code, once with HSE06 and twice with dielectric-dependent PBE0, 6 runs (96 atoms): 187 to 313 s each on 16 vCPUs (AMD EPYC, Intel Xeon).", "melt and quench of the film with PET-MAD, 16 runs (126 atoms): 1,295 to 3,818 s each on 4 vCPUs (AMD EPYC).", "relaxation of the sheet on the film with PET-MAD and D3, 16 runs (162 atoms): 469 to 949 s each on 4 vCPUs (AMD EPYC).", "r²SCAN+rVV10 relaxation of the stack in our DFT code, 16 runs (162 atoms): 74 to 158 s each on 16 vCPUs (AMD EPYC)."]}